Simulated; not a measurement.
{"formula": "BaCa2LaAu4", "space_group": "R-3m", "property": "Mössbauer parameters", "of": {"nucleus": "197Au"}, "method": {"name": "r²SCAN", "program": "dft", "known_error": "Those of linear gold(I) were 11 to 38% too small, and those of square-planar gold(III) up to 1.9 mm/s off, most of all where the measured one is near zero."}, "notes": ["Spin–orbit coupling is left out, which can move the gradients at and beside Au. In our tests it moved some heavy elements' by next to nothing, and Bi's in Bi₂Se₃ by over half.", "The line was fitted to shifts from −1.47 to +2.45 mm/s, so one outside that range may be further off."], "values": {"sites": {"Au1": {"isomer_shift_mm_per_s": null, "quadrupole_splitting_mm_per_s": 0.38, "Vzz_1e21_V_per_m2": 3.57, "asymmetry": 0, "Vzz_axis": "along c (towards a neighbouring Ca)"}, "Au2": {"isomer_shift_mm_per_s": null, "quadrupole_splitting_mm_per_s": 0.92, "Vzz_1e21_V_per_m2": 8.63, "asymmetry": 0, "Vzz_axis": "along c (towards a neighbouring La)"}}}, "structure": {"cell": {"a": 5.156, "c": 28.354}, "sites": [["Ba", "3a", 0, 0, 0], ["Ca", "6c", 0, 0, 0.2439], ["La", "3b", 0, 0, 0.5], ["Au", "6c", 0, 0, 0.124], ["Au", "6c", 0, 0, 0.3925]], "relaxed_in": "r²SCAN", "starting_structure": "a calculated one from the Alexandria database"}, "ground_state": {"method": "r²SCAN", "program": "dft", "energy_above_hull_meV_per_atom": 51, "magnetic_order": "none"}, "notes_on_the_results": {"notes": ["The parameters are for atoms at rest. Velocities are for the γ ray of 77.3 keV. The splitting has the sign of eQVzz, for the ground level's tabulated quadrupole moment Q of +547 mb (Stone, IAEA, INDC(NDS)-0833, 2021). A site's number counts its element's sites in the structure's order.", "At Au1 the isomer shift comes out as +6.53 mm/s.", "At Au2 the isomer shift comes out as +7.25 mm/s.", "By Löwdin's projections in the DFT code, Au1's d orbitals hold 9.66 electrons, and dxy + dx²−y² − (dxz + dyz)/2 − dz² is −0.02, with z along the axis of Vzz; Au2's d orbitals hold 9.68 electrons, and dxy + dx²−y² − (dxz + dyz)/2 − dz² is +0.02, with z along the axis of Vzz. These counts move charge from anions to cations, so they compare only between sites with like neighbours, and to about 0.03 electron. A positive imbalance makes Vzz more positive, but uneven p orbitals, which aren't counted, often outweigh it.", "The isomer shift is against a source in Pt, from the density at the nucleus by a straight line that is fitted to the measured shifts of 12 sites. It misses those by nearly a fifth of their range, so the shift isn't given as a value."]}, "run_times": {"this_property": ["r²SCAN single point with electric field gradients (8 atoms, 2,048 k-points): 60 s on 4 vCPUs (Intel Xeon).", "r²SCAN single point with electric field gradients on a coarser k-mesh as a check (8 atoms, 1,323 k-points): 59 s on 4 vCPUs (Intel Xeon).", "r²SCAN single point (8 atoms, 400 k-points): 22 s on 4 vCPUs (AMD EPYC).", "Together these used 9.4 vCPU-minutes."]}}